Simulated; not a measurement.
{"formula": "LiCrGe2O6", "space_group": "P2_1/c", "property": "the elastic constants, and the bulk, shear and Young's moduli, in a hybrid", "method": {"name": "small strains in a hybrid, starting from the crystal as relaxed in HSEsol", "program": "dft", "run_in": "HSEsol", "as_run": ["The DFT code strained the relaxed crystal in HSEsol. Its stresses aren't corrected for its coarse k-mesh, since we make no such correction for a magnetic insulator."], "in_general": "The crystal is strained slightly along each independent direction, in the hybrid that relaxed it and its own magnetic order. Each cell's atoms are relaxed on a coarse k-mesh, and r²SCAN's change of stress on a fine one corrects for that, except in a magnetic or correlated insulator, or where a strain nearly closes r²SCAN's gap. The moduli are Hill's means at 0 K. The DFT code relaxes the crystal and each strained cell's atoms, and gives the stresses. Our own scripts combine them and fit the constants."}, "notes": ["The DFT code strained the relaxed crystal in HSEsol. Its stresses aren't corrected for its coarse k-mesh, since we make no such correction for a magnetic insulator."], "values": {"bulk_modulus_in_GPa": 115, "shear_modulus_in_GPa": 66, "Young's_modulus_in_GPa": 166}, "structure": {"cell": {"a": 9.445, "b": 8.659, "c": 5.306, "beta": 103.05}, "sites": [["Li", "4e", 0.2436, 0.0097, 0.4611], ["Cr", "4e", 0.2485, 0.66, 0.4597], ["Ge", "4e", 0.0547, 0.1584, 0.826], ["Ge", "4e", 0.4531, 0.1555, 0.2272], ["O", "4e", 0.1129, 0.1868, 0.1603], ["O", "4e", 0.1326, 0.5062, 0.2439], ["O", "4e", 0.1363, 0.6684, 0.7393], ["O", "4e", 0.3569, 0.6674, 0.1829], ["O", "4e", 0.3821, 0.2076, 0.4929], ["O", "4e", 0.3856, 0.5264, 0.6682]], "relaxed_in": "HSEsol", "starting_structure": "a measured one from the Crystallography Open Database"}, "notes_on_the_results": {"notes": ["Elastic constants in GPa (atoms relaxed under strains of about 1%, x along a and y in the plane of a and b): C₁₁ = 209, C₁₂ = 91.2, C₁₃ = 73.1, C₂₂ = 187, C₂₃ = 64.6, C₃₃ = 184, C₄₄ = 66.0, C₅₅ = 74.8, C₆₆ = 75.1, C₁₅ = 6.8, C₂₅ = 2.1, C₃₅ = −11.4, C₄₆ = 3.2.", "A polycrystal, by Hill's mean: bulk modulus 115 GPa, shear modulus 65.7 GPa, Young's modulus 166 GPa, Poisson's ratio 0.26."]}, "run_times": {"this_calculation": ["HSEsol relaxation in a fixed cell for the elastic constants, 9 runs (40 atoms, 16 k-points, spin-polarised): from 23 min (6 steps) to 66 min (8 steps) on 16 vCPUs, summing to 7.8 h."]}}